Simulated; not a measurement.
{"material": "Pt(111) on SrO(110) (rock salt structure)", "family": "metal films on oxides and halides", "design": {"metal": "Pt(111)", "substrate": "SrO(110)"}, "interface": "Pt(111) on SrO(110) (rock salt structure)", "metal_structure": "fcc", "model": "A clean film on a clean face, at 0 K. It is strained to a common cell with at least six of its atoms to a layer, and never to a smaller one or a multiple of that, even where the two lattices match, so it usually meets the face at many different sites. The work of adhesion is the work to part them, or twice the metal's surface energy if that is less. The contact angle follows from it by the Young–Dupré equation.", "method": "r²SCAN+rVV10 with PAW at 450 eV, in the DFT code. The learned potential PET-MAD searched for the face's reconstruction and the film's placing, and DFT relaxed the lowest that it found, with the ceramic's lower half held and the film's outer layers rigid. There is no dipole correction. Each material's crystal and surface energy, and an insulator's band edges, were calculated once beforehand, and aren't among this design's timed runs.", "check_against_measurements": {"summary": "The work of adhesion was compared with published wetting, mostly read at second hand (Harding 1970, Ogino 1973, Li 1992, Gladkikh 2015, and others). Nearly all is of liquid drops, whose works were divided by 0.78, the median ratio of the liquids' measured tensions to the calculated surface energies. On 46 pairs, changes were 0.73 J/m² off, against 0.84 for predicting none, but changes of substrate alone were no better than predicting none, and Fe, Co and Ni on silica came out about 1 J/m² too low. So the least change is supported only for a change of metal. A single contact angle, fitted to all pairs, does better, at 0.60. Pairs that reacted in the laboratory were left out, though some are allowed here, such as Ti on MgO. The angle was not scored, and the height and the barrier are unchecked. Three pairs that were found later, on Y₂O₃ and BaTiO₃, were missed by 0.4 to 0.6 J/m², and leave those figures nearly as they are. Only 16 of the listed crystals were compared, so the rest are unchecked, as are films of Sb, Bi and compounds.", "properties": {"work of adhesion": {"bar": "missed, with an error in a change of 0.73 J/m² where at most 0.45 was allowed, and 73% of signs right where 80% were needed", "least_change_taken_as_resolved": "0.8 J/m²"}}, "failed": {"a work of adhesion's change between two substrates": "an error in a change of 0.68 J/m², against a bar of 0.45 and 0.60 for predicting no change"}}, "work_of_adhesion_J_per_m2": 1.58, "work_to_part_J_per_m2": 1.58, "work_to_part_before_sides_relax_J_per_m2": 2.24, "work_to_part_by_PET_MAD_J_per_m2": 1.22, "given_back_as_sides_relax_J_per_m2": {"film": 0.52, "ceramic": 0.14}, "contact_angle_degrees": 104, "metal_surface_energy_J_per_m2": 2.1, "ceramic_surface_energy_mean_of_both_faces_J_per_m2": 1.51, "first_layer_above_highest_ceramic_atom_angstrom": 2.35, "first_layer_to_nearest_ceramic_atom": {"Pt–O": {"least_angstrom": 2.09, "mean_angstrom": 3.1, "film_atoms": 17, "film_atoms_near_the_least": 5, "near_means_within_angstrom": 0.35}, "Pt–Sr": {"least_angstrom": 2.85, "mean_angstrom": 3.16, "film_atoms": 17, "film_atoms_near_the_least": 11, "near_means_within_angstrom": 0.35}}, "in_the_top_angstrom_of_a_cell_of_the_bare_face": "1 Sr and 1 O", "area_angstrom2": 112.1, "film_principal_strains": [0.0115, -0.0231], "angle_as_laid_between_film_shortest_in_plane_bond_and_face_shortest_repeat_degrees": 19.5, "k_mesh": [4, 2, 1], "electron_barrier_with_HSE06_edges_eV": 2.43, "ceramic_HSE06_gap_on_its_mesh_eV": 4.79, "barrier_range_over_the_middle_atoms_eV": 0.72, "barrier_definition": "The bulk's HSE06 conduction edge, lined up on the electrostatic potential at the slab's middle atoms, less the slab's r²SCAN+rVV10 Fermi level. The range is the span of those atoms' line-ups. That span is between single sites of a thin, relaxed slab, and isn't the mean's error. In 173 test designs the innermost atoms alone moved the mean by at most about 0.25 eV.", "bulk_HSE06_and_r2SCAN_edges_seconds_on_16_CPUs": 6, "structure_relaxed_by_PET_MAD": {"cell_angstrom": [[7.269, 0.0, 0.0], [0.0, 15.421, 0.0], [0.0, 0.0, 27.644]], "elements": ["O", "O", "O", "O", "O", "O", "Sr", "Sr", "Sr", "Sr", "Sr", "Sr", "O", "O", "O", "O", "O", "O", "Sr", "Sr", "Sr", "Sr", "Sr", "Sr", "O", "O", "O", "O", "O", "O", "Sr", "Sr", "Sr", "Sr", "Sr", "Sr", "O", "O", "O", "O", "O", "O", "Sr", "Sr", "Sr", "Sr", "Sr", "Sr", "O", "O", "O", "O", "O", "O", "Sr", "Sr", "Sr", "Sr", "Sr", "Sr", "Pt", "Pt", "Pt", "Pt", "Pt", "Pt", "Pt", "Pt", "Pt", "Pt", "Pt", "Pt", "Pt", "Pt", "Pt", "Pt", "Pt", "Pt", "Pt", "Pt", "Pt", "Pt", "Pt", "Pt", "Pt", "Pt", "Pt", "Pt", "Pt", "Pt", "Pt", "Pt", "Pt", "Pt", "Pt", "Pt", "Pt", "Pt", "Pt", "Pt", "Pt", "Pt", "Pt", "Pt", "Pt", "Pt", "Pt", "Pt", "Pt", "Pt", "Pt", "Pt", "Pt", "Pt", "Pt", "Pt", "Pt", "Pt", "Pt", "Pt", "Pt", "Pt", "Pt", "Pt", "Pt", "Pt", "Pt", "Pt"], "positions_angstrom": [[7.269, 2.57, 5.587], [7.269, 7.71, 5.587], [7.269, 12.85, 5.587], [3.634, 2.57, 5.587], [3.634, 7.71, 5.587], [3.634, 12.85, 5.587], [7.268, 15.42, 5.5], [7.268, 5.14, 5.5], [7.268, 10.28, 5.5], [3.634, 15.42, 5.5], [3.634, 5.14, 5.5], [3.634, 10.28, 5.5], [1.816, 15.421, 7.137], [1.816, 5.14, 7.137], [1.816, 10.28, 7.137], [5.451, 15.421, 7.137], [5.451, 5.14, 7.137], [5.451, 10.28, 7.137], [1.817, 2.57, 7.178], [1.817, 7.71, 7.178], [1.817, 12.85, 7.178], [5.451, 2.57, 7.178], [5.451, 7.71, 7.178], [5.451, 12.85, 7.178], [0.0, 2.57, 9.046], [0.0, 7.71, 9.046], [0.0, 12.851, 9.046], [3.635, 2.57, 9.046], [3.635, 7.71, 9.046], [3.635, 12.851, 9.046], [0.0, 0.0, 9.046], [0.0, 5.14, 9.046], [0.0, 10.281, 9.046], [3.635, 0.0, 9.046], [3.635, 5.14, 9.046], [3.635, 10.281, 9.046], [1.81, -0.017, 10.892], [1.811, 5.122, 10.867], [1.796, 10.313, 10.818], [5.443, -0.013, 10.858], [5.488, 5.151, 10.862], [5.464, 10.282, 10.828], [1.853, 2.592, 10.965], [1.838, 7.717, 10.841], [1.772, 12.828, 10.916], [5.464, 2.594, 10.885], [5.496, 7.72, 10.85], [5.383, 12.821, 10.864], [7.26, 2.71, 12.615], [7.464, 7.903, 12.757], [7.052, 12.944, 12.662], [3.73, 2.431, 12.651], [3.677, 7.636, 12.31], [3.538, 12.676, 12.627], [7.262, 0.052, 12.599], [7.29, 5.244, 12.625], [7.261, 10.363, 12.567], [3.626, -0.126, 12.619], [3.653, 5.26, 12.613], [3.623, 10.058, 12.586], [8.451, 11.155, 15.284], [12.986, 10.182, 15.209], [10.39, 9.331, 15.39], [8.805, 13.882, 15.232], [13.671, 12.811, 14.654], [11.023, 12.383, 14.687], [9.054, 16.64, 15.237], [6.581, 15.474, 15.396], [11.233, 15.03, 15.489], [9.398, 19.356, 15.242], [6.908, 18.195, 14.672], [11.531, 17.687, 14.655], [9.89, 22.057, 15.295], [7.322, 21.09, 15.463], [12.038, 20.25, 15.352], [7.802, 23.713, 14.816], [12.468, 22.945, 15.235], [9.826, 11.001, 17.587], [7.205, 10.119, 17.556], [11.907, 9.229, 17.626], [10.204, 13.685, 17.604], [7.61, 12.791, 17.523], [12.32, 12.02, 17.07], [10.576, 16.493, 17.627], [8.04, 15.514, 17.648], [12.75, 14.62, 17.682], [10.969, 19.143, 17.598], [8.342, 18.216, 17.531], [13.025, 17.448, 17.007], [11.452, 21.878, 17.607], [8.881, 20.948, 17.643], [6.284, 20.008, 17.661], [9.259, 23.696, 17.574], [6.722, 22.831, 17.543], [11.278, 10.741, 19.878], [8.712, 9.834, 19.878], [6.147, 8.926, 19.878], [11.706, 13.462, 19.878], [9.14, 12.555, 19.878], [6.574, 11.648, 19.878], [12.133, 16.183, 19.878], [9.568, 15.276, 19.878], [7.002, 14.369, 19.878], [12.561, 18.905, 19.878], [9.995, 17.998, 19.878], [7.43, 17.09, 19.878], [12.988, 21.626, 19.878], [10.423, 20.719, 19.878], [7.857, 19.812, 19.878], [10.85, 23.44, 19.878], [8.285, 22.533, 19.878], [8.142, 11.345, 22.144], [12.846, 10.438, 22.144], [10.28, 9.531, 22.144], [8.57, 14.067, 22.144], [13.274, 13.16, 22.144], [10.708, 12.252, 22.144], [8.997, 16.788, 22.144], [6.432, 15.881, 22.144], [11.135, 14.974, 22.144], [9.425, 19.509, 22.144], [6.859, 18.602, 22.144], [11.563, 17.695, 22.144], [9.853, 22.231, 22.144], [7.287, 21.324, 22.144], [11.991, 20.416, 22.144], [7.714, 24.045, 22.144], [12.418, 23.138, 22.144]]}, "structure_relaxed_by_DFT": {"cell_angstrom": [[7.269, 0.0, 0.0], [0.0, 15.421, 0.0], [0.0, 0.0, 27.644]], "elements": ["O", "O", "O", "O", "O", "O", "Sr", "Sr", "Sr", "Sr", "Sr", "Sr", "O", "O", "O", "O", "O", "O", "Sr", "Sr", "Sr", "Sr", "Sr", "Sr", "O", "O", "O", "O", "O", "O", "Sr", "Sr", "Sr", "Sr", "Sr", "Sr", "O", "O", "O", "O", "O", "O", "Sr", "Sr", "Sr", "Sr", "Sr", "Sr", "O", "O", "O", "O", "O", "O", "Sr", "Sr", "Sr", "Sr", "Sr", "Sr", "Pt", "Pt", "Pt", "Pt", "Pt", "Pt", "Pt", "Pt", "Pt", "Pt", "Pt", "Pt", "Pt", "Pt", "Pt", "Pt", "Pt", "Pt", "Pt", "Pt", "Pt", "Pt", "Pt", "Pt", "Pt", "Pt", "Pt", "Pt", "Pt", "Pt", "Pt", "Pt", "Pt", "Pt", "Pt", "Pt", "Pt", "Pt", "Pt", "Pt", "Pt", "Pt", "Pt", "Pt", "Pt", "Pt", "Pt", "Pt", "Pt", "Pt", "Pt", "Pt", "Pt", "Pt", "Pt", "Pt", "Pt", "Pt", "Pt", "Pt", "Pt", "Pt", "Pt", "Pt", "Pt", "Pt", "Pt", "Pt"], "positions_angstrom": [[7.269, 2.57, 5.587], [7.269, 7.71, 5.587], [7.269, 12.85, 5.587], [3.634, 2.57, 5.587], [3.634, 7.71, 5.587], [3.634, 12.85, 5.587], [7.268, 15.42, 5.5], [7.268, 5.14, 5.5], [7.268, 10.28, 5.5], [3.634, 15.42, 5.5], [3.634, 5.14, 5.5], [3.634, 10.28, 5.5], [1.816, 15.421, 7.137], [1.816, 5.14, 7.137], [1.816, 10.28, 7.137], [5.451, 15.421, 7.137], [5.451, 5.14, 7.137], [5.451, 10.28, 7.137], [1.817, 2.57, 7.178], [1.817, 7.71, 7.178], [1.817, 12.85, 7.178], [5.451, 2.57, 7.178], [5.451, 7.71, 7.178], [5.451, 12.85, 7.178], [0.0, 2.57, 9.046], [0.0, 7.71, 9.046], [0.0, 12.851, 9.046], [3.635, 2.57, 9.046], [3.635, 7.71, 9.046], [3.635, 12.851, 9.046], [0.0, 0.0, 9.046], [0.0, 5.14, 9.046], [0.0, 10.281, 9.046], [3.635, 0.0, 9.046], [3.635, 5.14, 9.046], [3.635, 10.281, 9.046], [1.821, -0.008, 10.876], [1.809, 5.127, 10.865], [1.798, 10.309, 10.819], [5.449, -0.005, 10.864], [5.49, 5.15, 10.864], [5.47, 10.292, 10.833], [1.854, 2.595, 10.934], [1.83, 7.722, 10.825], [1.764, 12.832, 10.88], [5.465, 2.596, 10.881], [5.506, 7.725, 10.836], [5.378, 12.828, 10.858], [7.262, 2.736, 12.601], [7.454, 7.925, 12.757], [7.049, 12.971, 12.633], [3.741, 2.427, 12.644], [3.683, 7.636, 12.269], [3.51, 12.678, 12.591], [7.285, 0.063, 12.567], [7.29, 5.255, 12.592], [7.272, 10.382, 12.553], [3.631, -0.106, 12.582], [3.648, 5.265, 12.584], [3.631, 10.062, 12.544], [8.402, 11.196, 15.268], [12.955, 10.198, 15.157], [10.366, 9.371, 15.328], [8.718, 13.915, 15.254], [13.605, 12.83, 14.62], [10.96, 12.352, 14.648], [9.04, 16.651, 15.21], [6.482, 15.556, 15.307], [11.181, 14.965, 15.424], [9.406, 19.366, 15.22], [6.907, 18.252, 14.669], [11.539, 17.658, 14.666], [9.875, 22.07, 15.244], [7.309, 21.128, 15.407], [12.042, 20.268, 15.288], [7.779, 23.761, 14.842], [12.436, 22.976, 15.216], [9.85, 11.006, 17.512], [7.211, 10.072, 17.473], [11.908, 9.201, 17.545], [10.183, 13.681, 17.554], [7.58, 12.75, 17.479], [12.309, 12.035, 16.965], [10.598, 16.474, 17.534], [8.023, 15.498, 17.543], [12.743, 14.594, 17.584], [10.97, 19.121, 17.504], [8.347, 18.189, 17.466], [13.052, 17.449, 17.021], [11.447, 21.857, 17.538], [8.886, 20.921, 17.562], [6.292, 20.006, 17.568], [9.272, 23.67, 17.497], [6.74, 22.809, 17.488], [11.288, 10.691, 19.78], [8.722, 9.784, 19.78], [6.156, 8.876, 19.78], [11.715, 13.412, 19.78], [9.15, 12.505, 19.78], [6.584, 11.598, 19.78], [12.143, 16.133, 19.78], [9.577, 15.226, 19.78], [7.011, 14.319, 19.78], [12.57, 18.855, 19.78], [10.005, 17.948, 19.78], [7.439, 17.04, 19.78], [12.998, 21.576, 19.78], [10.432, 20.669, 19.78], [7.867, 19.762, 19.78], [10.86, 23.39, 19.78], [8.294, 22.483, 19.78], [8.152, 11.295, 22.046], [12.856, 10.388, 22.046], [10.29, 9.481, 22.046], [8.579, 14.017, 22.046], [13.283, 13.11, 22.046], [10.717, 12.202, 22.046], [9.007, 16.738, 22.046], [6.441, 15.831, 22.046], [11.145, 14.924, 22.046], [9.435, 19.459, 22.046], [6.869, 18.552, 22.046], [11.573, 17.645, 22.046], [9.862, 22.181, 22.046], [7.296, 21.274, 22.046], [12.0, 20.366, 22.046], [7.724, 23.995, 22.046], [12.428, 23.088, 22.046]]}, "run_times": ["search of a film's placings with PET-MAD (128 atoms): 101 s on 16 vCPUs (AMD EPYC).", "r²SCAN+rVV10 relaxation of a slab, 5 runs (60 to 128 atoms): 26 to 1,860 s each on 16 vCPUs (AMD EPYC, Intel Xeon).", "r²SCAN+rVV10 levels of a slab (128 atoms): 173 s on 16 vCPUs (AMD EPYC)."]}